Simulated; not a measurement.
{"formula": "CsFeIrO6", "space_group": "P312", "property": "band gap", "method": {"name": "HSE06, without phonons or spin–orbit coupling", "program": "dft", "known_error": "In our tests on 44 magnetic insulators of 3d metals, HSE06 missed the measured gap, mostly an edge of absorption, by 0.7 eV on average, and was usually too wide."}, "notes": ["Whether the gap is direct is judged in the zone of the magnetic cell, which is twice as large as the crystal's primitive cell and folds its bands.", "HSE06 with spin–orbit coupling isn't set up here for magnets.", "Spin–orbit coupling, which is left out, may change this gap.", "An atomic sphere holds only a third to three quarters of a 4d or 5d ion's spin.", "The remaining notes are on the crystal's structure and ground state.", "r²SCAN+U can choose the wrong magnetic order, or give one to a crystal that really has none."], "caution": "Some of these results are doubtful; see the notes after them.", "values": {"band_gap_eV": 0.77, "gap_type": "direct", "least_direct_gap_eV": 0.77, "band_gap_with_spin_orbit_eV": null, "sizes_of_the_largest_moments_within_atomic_spheres_μB": {"Fe": 3.92, "Ir": 0.35}}, "structure": {"cell": {"a": 5.264, "c": 6.471}, "sites": [["Cs", "1a", 0, 0, 0], ["Fe", "1d", "1/3", "2/3", 0.5], ["Ir", "1f", "2/3", "1/3", 0.5], ["O", "6l", 0.426, 0.0159, 0.6707]], "relaxed_in": "r²SCAN+U (U = 2.5 eV on Fe)", "starting_structure": "a calculated one from the Alexandria database"}, "ground_state": {"method": "r²SCAN+U", "program": "dft", "energy_above_hull_meV_per_atom": 141, "band_gap_eV": 0.0, "band_gap_with_spin_orbit_eV": 0.0, "magnetic_order": "antiferromagnetic", "kind_of_order_is_decided_in_this_method": false}, "notes_on_the_results": {"notes": ["HSE06 can hold up moments and open a false gap in a compound of a 4d or 5d metal that is really a metal, as many ruthenates and molybdates are.", "The structure was relaxed as a metal's, since r²SCAN+U leaves it no gap.", "The remaining notes are on the crystal's structure and ground state.", "The magnetic order is undecided, since the lowest states are too close to rank with confidence.", "The crystal comes out as a metal with its U, which suits insulators: a U favours moments, and an order of charges or orbitals that would open a gap can be missed.", "Spin–orbit coupling takes the ground state's density of states at the Fermi level from 0.24 to 0.32 per eV per atom."]}, "run_times": {"this_property": ["HSE06 single point with band energies, 3 runs (18 atoms, 75 k-points, spin-polarised): from 2.5 min (bands at 20 k-points) to 3.4 min (bands at 5 k-points) on 16 vCPUs, summing to 8.4 min.", "HSE06 single point with band energies (18 atoms, 75 k-points, bands at 5 k-points, spin-polarised): 2.1 min on 32 vCPUs (Intel Xeon).", "PBEsol+U single point, 8 runs (18 atoms, 12 k-points, spin-polarised): 6 to 20 s each on 4 vCPUs, summing to 86 s.", "PBEsol+U search for the lowest filling of the orbitals (18 atoms, 12 k-points, spin-polarised, light settings): 28 s on 4 vCPUs (Intel Xeon).", "Together these used 3.5 vCPU-hours."]}}